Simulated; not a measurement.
{"formula": "ThPuS2", "space_group": "R-3m", "property": "relaxed structure and formation energy", "method": {"name": "r²SCAN", "program": "dft", "known_error": "On compounds of Pa to Cm in our tests, with or without rVV10, it missed over 50 measured formation enthalpies by 0.07 to 0.08 eV per atom and 147 volumes by 2.2% on average."}, "notes": ["A learned potential took the relaxation's first steps, and DFT finished it. No distortion of lower symmetry was looked for, except any that an order of spins or orbitals brings, so the crystal may be unstable against one.", "The values with spin–orbit coupling rest on a further run, with no atom moved and the spins started along c. All the others leave it out. With Pa to Cm we haven't tested the coupling's effect on the formation energy against measurement, and it can differ much between functionals and between programs.", "The hull is built from a list of measured and predicted phases of these elements, in the same method. Most of those were relaxed by a learned potential and then loosely by DFT, which in a few left the potential's cell as it was.", "In our tests the cohesive energies of Th to Cm missed by up to 1 eV per atom.", "The density takes Pu's mass number as 244.", "The states at the Fermi level are averaged over about 0.1 eV.", "A partly filled 5f shell has several states in r²SCAN, and a calculation can end in one that is up to 0.1 eV per atom above the lowest, with another gap and another ranking of the magnetic orders. In our tests, r²SCAN's volumes for metals with moments on plutonium ran from 6% too small to 10% too large.", "The moments on plutonium are the spins alone, without the orbital moment, which opposes the spin and is usually as large or larger. The real moments on plutonium, and their order, may be quite different, and in many such metals they vanish. With five 5f electrons plutonium's real moment is about 1 μB at most, and with six it is zero, so a larger spin here doesn't mean a larger real moment.", "Thorium and plutonium have no stable isotopes, so this crystal is radioactive.", "DFT can miss strong correlation in the 5f bands of plutonium, so the real states at the Fermi level may be quite different.", "r²SCAN can give a metal moments that are too large, or that the real one lacks, and can choose the wrong order."], "values": {"formation_energy_eV_per_atom": -2.106, "energy_above_hull_meV_per_atom": 16, "cohesive_energy_eV_per_atom": 5.88, "band_gap_eV": 0.0, "states_at_fermi_level_per_eV_per_atom": 0.55, "unenhanced_sommerfeld_coefficient_mJ_per_K2_per_mol_of_atoms": 1.29, "density_g_per_cm3": 9.8, "volume_Å3_per_atom": 22.89, "magnetic_order": "antiferromagnetic", "kind_of_order_is_decided_in_this_method": true, "net_moment_μB_per_formula_unit": 0.0, "formation_energy_with_spin_orbit_eV_per_atom": -2.072, "band_gap_with_spin_orbit_eV": 0.0, "states_at_fermi_level_with_spin_orbit_per_eV_per_atom": 0.64, "dimensions_of_bonding": 3, "is_polar": false, "nearest_neighbours_Å": {"Pu–S": 2.81, "Th–S": 2.87}, "neighbours": {"Th": "6 S at 2.87 Å [ThS₆ octahedron]", "Pu": "6 S at 2.81 Å [PuS₆ octahedron]", "S": "3 Pu at 2.81 Å and 3 Th at 2.87 Å"}, "lowest_mixture_of_other_formulas": [{"formula": "Th4PuS5", "space_group": "I4/m", "share_of_atoms": 0.625, "formation_energy_eV_per_atom": -2.069, "structure_is_from": "Alexandria"}, {"formula": "PuS", "space_group": "R-3m", "share_of_atoms": 0.375, "formation_energy_eV_per_atom": -2.183, "structure_is_from": "the Materials Project"}], "energy_above_that_mixture_meV_per_atom": 5}, "structure": {"cell": {"a": 4.026, "c": 19.573}, "sites": [["Th", "3a", 0, 0, 0], ["Pu", "3b", 0, 0, 0.5], ["S", "6c", 0, 0, 0.2476]], "relaxed_in": "r²SCAN", "before_relaxation": {"source": "a calculated one from the Alexandria database", "space_group": "R-3m", "cell": {"a": 3.974, "c": 19.721}, "sites": [["Th", "3a", 0, 0, 0], ["Pu", "3b", 0, 0, 0.5], ["S", "6c", 0, 0, 0.2459]]}}, "notes_on_the_results": {"notes": ["Through its 6 S, Th shares edges with 6 Th and 6 Pu, and corners with 6 Pu. Through its 6 S, Pu shares edges with 6 Th and 6 Pu, and corners with 6 Th.", "The formation energy is relative to fcc Th, distorted δ-Pu (not its usual form, antiferromagnetic in r²SCAN, unlike the real metal) and orthorhombic S₈.", "The crystal lies 16 meV per atom above another structure of this formula, one built by analogy with a form of ThUS₂, in space group P4/mmm. That structure has a formation energy of −2.123 eV per atom and 22.9 Å³ per atom, and is listed with 4 atoms in its primitive cell. On its own mesh of k-points, that structure's gap is zero in r²SCAN (a full calculation may find another magnetic order, and a gap that differs by about 1 eV).", "The relaxed crystal is itself among the listed phases, one built by analogy with a form of ThUS₂.", "In its magnetic order, a distortion strains the crystal by up to 0.5% and shifts atoms by up to 0.03 Å, which is averaged out in the structure that is given. Before that averaging, Pu has 6 S (2 at 2.79, 2 at 2.81 and 2 at 2.83 Å)."]}, "run_times": {"relaxation_and_ground_state": ["The learned potential PET-OMat, first guess at the structure, which DFT may not use (4 atoms): 9 s on 4 vCPUs (Intel Xeon).", "r²SCAN single point, 10 runs (spin-polarised): from 21 s (4 atoms, 108 k-points) to 2.8 min (4 atoms, 242 k-points, light settings) on 4 vCPUs (Intel Xeon), summing to 11 min.", "r²SCAN single point, 12 runs (spin-polarised): from 20 s (8 atoms, 250 k-points, light settings) to 3.6 min (16 atoms, 784 k-points) on 16 vCPUs, summing to 18 min.", "r²SCAN single point (16 atoms, 784 k-points, spin-polarised): 22 min on 32 vCPUs (Intel Xeon).", "r²SCAN relaxation (4 atoms, 500 k-points, spin-polarised, 15 steps): 6.5 min on 4 vCPUs (Intel Xeon).", "r²SCAN relaxation, 8 runs (spin-polarised): from 53 s (8 atoms, 225 k-points, 6 steps) to 26 min (16 atoms, 784 k-points, 5 steps) on 16 vCPUs, summing to 51 min.", "r²SCAN single point with band energies (16 atoms, 784 k-points, bands at 186 k-points, spin-polarised): 4.2 min on 16 vCPUs (Intel Xeon).", "r²SCAN single point with density of states (16 atoms, 60 k-points, 480-point k-mesh for the density of states, spin-polarised): 40 s on 16 vCPUs (Intel Xeon).", "r²SCAN+SOC single point with density of states (16 atoms, 60 k-points, 480-point k-mesh for the density of states): 17 min on 16 vCPUs (Intel Xeon).", "Together these used 37 vCPU-hours."]}}